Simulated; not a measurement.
{"formula": "RbLiSr2I6", "space_group": "R3", "property": "electric field gradients and quadrupole couplings", "method": {"name": "r²SCAN+rVV10", "program": "dft", "known_error": "In our tests on 74 crystals, 83 quadrupole couplings of various elements lay typically 10% from the measured ones, and within 25% four times in five, though small ones can be far off."}, "notes": ["The gradients are for atoms at rest. Vzz is the tensor's principal value of largest size. A coupling is the size of eQVzz/h, for the isotope's tabulated quadrupole moment Q (Stone, IAEA, INDC(NDS)-0833, 2021). A site's number counts its element's sites in the structure's order.", "Spin–orbit coupling is left out, which can move the gradients at and beside I. In our tests it moved some heavy elements' by next to nothing, and Bi's in Bi₂Se₃ by over half.", "The remaining notes are on the crystal's structure and ground state.", "The gap of a halide in r²SCAN+rVV10 is typically 25 to 35% too narrow, by our tests.", "With spin–orbit coupling a gap in r²SCAN+rVV10 is usually too narrow, so it needn't be nearer the real one than the gap without."], "values": {"sites": {"Rb": {"Vzz_1e21_V_per_m2": 1.77, "asymmetry": 0.0, "isotope": "87Rb", "quadrupole_coupling_size_MHz": 5.71, "highest_NQR_line_MHz": 2.85}, "Li": {"Vzz_1e21_V_per_m2": 0.0}, "Sr1": {"Vzz_1e21_V_per_m2": -0.075, "asymmetry": 0.0, "isotope": "87Sr", "quadrupole_coupling_size_MHz": 0.554, "highest_NQR_line_MHz": 0.092}, "Sr2": {"Vzz_1e21_V_per_m2": 0.72, "asymmetry": 0.0, "isotope": "87Sr", "quadrupole_coupling_size_MHz": 5.32, "highest_NQR_line_MHz": 0.887}, "I1": {"Vzz_1e21_V_per_m2": -10.5, "asymmetry": 0.44, "Vzz_axis": "at 85° to its shortest bond (to Li)", "isotope": "127I", "quadrupole_coupling_size_MHz": 174, "highest_NQR_line_MHz": 50.4}, "I2": {"Vzz_1e21_V_per_m2": 10.6, "asymmetry": 0.59, "Vzz_axis": "at 83° to its shortest bond (to Li)", "isotope": "127I", "quadrupole_coupling_size_MHz": 176, "highest_NQR_line_MHz": 49.8}}}, "structure": {"cell": {"a": 8.25, "c": 22.251}, "sites": [["Rb", "3a", 0, 0, 0], ["Li", "3a", 0, 0, 0.4777], ["Sr", "3a", 0, 0, 0.2899], ["Sr", "3a", 0, 0, 0.8039], ["I", "9b", 0.0119, 0.3263, 0.5539], ["I", "9b", 0.0258, 0.6232, 0.0595]], "relaxed_in": "r²SCAN+rVV10", "starting_structure": "a calculated one from the Alexandria database"}, "ground_state": {"method": "r²SCAN+rVV10", "program": "dft", "energy_above_hull_meV_per_atom": 68, "magnetic_order": "none"}, "notes_on_the_results": {"notes": ["By Löwdin's projections, I1's p orbital along the axis of Vzz holds 1.87 electrons, and the two across it 1.81 each on average; I2's p orbital along the axis of Vzz holds 1.78 electrons, and the two across it 1.87 each on average. These counts move charge from anions to cations, so they compare only between sites with like neighbours, and to about 0.03 electron. In our tests an imbalance of under 0.2 electron followed the gradient poorly.", "At Li, Vzz is under 0.005 in size, and is counted as zero."]}, "run_times": {"this_property": ["r²SCAN+rVV10 single point with electric field gradients (10 atoms, 98 k-points): 28 s on 4 vCPUs (AMD EPYC).", "r²SCAN+rVV10 single point (10 atoms, 98 k-points): 23 s on 4 vCPUs (AMD EPYC).", "Together these used 3.4 vCPU-minutes."]}}